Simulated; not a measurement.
{"formula": "AgF", "space_group": "Fm-3m", "property": "relaxed structure and ground state", "method": {"name": "LAK", "program": "VASP 6.6.1", "in_general": "The crystal is relaxed with density functional theory in VASP, a plane-wave PAW code, using LAK, a meta-GGA functional, with spin. DFT starts from a learned potential's guess (PET-MAD or PET-OMat) where that lies near the starting structure, and from the starting structure too where the guess goes far. A few collinear magnetic orders are tried wherever a moment survives, and the relaxation keeps the starting symmetry unless such an order lowers it. All this is at 0 K, for perfectly ordered crystals, without zero-point energy, spin–orbit coupling, a Hubbard U or long-range dispersion forces. VASP gives the energies, forces and stresses, and our own optimiser moves the atoms and the cell, with the stress corrected for the finite cutoff."}, "structure": {"cell": {"a": 4.995}, "sites": [["Ag", "4a", 0, 0, 0], ["F", "4b", 0.5, 0.5, 0.5]], "relaxed_in": "LAK", "starting_structure": "a measured one from the Crystallography Open Database", "before_relaxation": {"space_group": "Fm-3m", "cell": {"a": 4.92}, "sites": [["Ag", "4a", 0, 0, 0], ["F", "4b", 0.5, 0.5, 0.5]]}}, "values": {"volume_Å3_per_atom": 15.58, "density_g_per_cm3": 6.76, "formation_energy_eV_per_atom": -1.452, "band_gap_eV": 0.32, "least_direct_gap_eV": 1.7, "magnetic_order": "none"}, "measured": ["Measured at an unlisted temperature: a = 4.920 Å (Wyckoff, Crystal Structures, volume 1, 1963; COD 9008598). The relaxed volume is 4.6% larger."], "notes_on_the_results": {"notes": ["Relaxed AgF: space group Fm-3m, 2 atoms in the primitive cell, 15.58 Å³ per atom, 6.76 g/cm³", "Neighbours: Ag has 6 F at 2.50 Å [AgF₆ octahedron]. F has 6 Ag at 2.50 Å. The shortest Ag–Ag distance is 3.53 Å.", "Formation energy: −1.452 eV per atom, from fcc Ag (space group Fm-3m) and F₂ molecules.", "Magnetism: no moments. No lower state came from starting with parallel or opposed spins.", "Band gap (LAK): 0.32 eV, indirect, from L to Γ. The least direct gap is 1.70 eV, at Γ."]}, "run_times": {"this_calculation": ["VASP, LAK single point, 5 runs: from 17 s (2 atoms, 7×7×7 k-mesh, light settings) to 63 s (4 atoms, 256 k-points, spin-polarised, light settings) on 4 vCPUs (AMD EPYC), summing to 2.5 min.", "The learned potential PET-OMat, finite-difference Hessian to precondition DFT's relaxation, 3 runs (2 atoms): 8 to 10 s each on 4 vCPUs (AMD EPYC), summing to 28 s.", "VASP, LAK relaxation, 3 runs (2 atoms, 3 steps): from 63 s (7×7×7 k-mesh) to 68 s (9×9×9 k-mesh) on 4 vCPUs (AMD EPYC), summing to 3.2 min.", "VASP, LAK single point with band energies (2 atoms, 9×9×9 k-mesh, bands at 160 k-points): 92 s on 4 vCPUs (AMD EPYC).", "Together these used 31 vCPU-minutes."]}}